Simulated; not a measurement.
{"material": "amorphous Nb₀.₆Hf₀.₄O₂.₃ on InGaAs₂", "family": "amorphous insulators on silicon, germanium and other cubic channels", "design": {"channel": "InGaAs2", "host": "Nb", "guest": "Hf", "share": 0.4, "nitrogen": 0}, "what": "band alignment of amorphous Nb₀.₆Hf₀.₄O₂.₃ and InGaAs₂(001), as the mean of 10 stacks", "method": "A stack is periodic, with two abrupt interfaces on InGaAs₂(001), and has no native oxide, interlayer, hydrogen or fixed charge. Both of the channel's faces end in Ga and In. The insulator has just enough extra anions to take the electrons of the faces' cut bonds. The channel is an unstrained, ordered cell of eight atoms, and not a random alloy. The insulator was melted and quenched between the faces by the learned potential PET-MAD, with every mass set to 25 u, under restraints that keep the channel whole, its back bonds free of anions, the anions apart and the film unpolarised. Then r²SCAN relaxed it for up to about eight steps at one k-point, with the channel's inner planes held, and lined up the two sides by the potentials at their atoms. The insulator's edges are medians over 6 cells of the glass alone, which PET-MAD quenched and r²SCAN relaxed. They are from PBE0 with 1/ε∞ of exact exchange, in one snapshot of PET-MAD's zero-point and 300 K vibrations. The channel's edges are HSE06's at r²SCAN's lattice, with the valence edge raised as spin–orbit coupling raises r²SCAN's. The code is our DFT code, but for the channel's lattice and spin–orbit shift and the glass's ε∞, which are VASP's. The optical permittivity is from r²SCAN in VASP.", "check_against_measurements": {"summary": "This method failed its check, against internal photoemission from one group on 12 channels and photoemission from seven groups on silicon. Between channels, a change in the insulator's conduction edge over the channel's valence edge was 0.68 eV off (root mean square), where 0.5 was allowed and predicting no change gives 0.70. A change of insulator was 0.69 eV off for electrons, against 0.64, and 0.87 for holes, against 0.92. Without silica, both were about twice as far off as predicting no change. Against internal photoemission, the conduction edges of insulators other than silica lay 0.5 eV too low on silicon, on average, and 0.5 eV too high on germanium. Barriers for holes were 0.7 eV too high on average, and Al₂O₃'s and HfO₂'s on silicon 0.9 to 2.3 eV too high. Nine of the alloy channels weren't compared, SiGe among them. The channel's gap, which the barrier for electrons subtracts, is unchecked, as are the density, the permittivity and the bonds.", "properties": {}}, "caveats": ["The potential feels no long-range field, and it sets where the ions near the interface end up, and so the interface's dipole. Melting eight pairs again in r²SCAN moved their mean barriers by up to 0.7 eV, and the standard errors leave that out.", "A stack has a gap if r²SCAN gives it over 0.3 eV at its one k-point. The others are averaged in, and the mean is unsound if they are the majority.", "By our own rule, a cell is partly crystallised if its cations' strongest Bragg peak is over half a perfect crystal's. Glassy ones have 0.15 to 0.4 of it, and some lie between.", "The hybrid's gaps of these glasses can miss those of real films by about 2 eV either way. Silica's is 9.9 eV against a measured 8.9 (Afanas'ev and Stesmans, 2000)."], "percent_of_stacks_with_a_gap": 100.0, "channel_gap_ev": 0.52, "values": {"electron_barrier_ev": 1.423, "hole_barrier_ev": 3.266, "insulator_gap_ev": 5.21}, "standard_errors_of_sampling": {"electron_barrier_ev": 0.128, "hole_barrier_ev": 0.141, "insulator_gap_ev": 0.163}, "standard_deviation_between_stacks_ev": 0.336, "with_the_glass_edges_from": {"r2scan": {"electron_barrier_ev": 0.894, "hole_barrier_ev": 2.319}, "hse06": {"electron_barrier_ev": 1.256, "hole_barrier_ev": 3.014}, "dielectric_dependent_pbe0_at_rest": {"electron_barrier_ev": 1.647, "hole_barrier_ev": 3.438}}, "partly_crystallised_but_counted_with_the_rest": {"stacks": "0 of 10", "cells_of_the_glass": "0 of 6"}, "definitions": "The barrier for holes is the channel's valence edge less the insulator's, and that for electrons is the insulator's conduction edge less the channel's. By our own rule, the glass's valence edge passes over one filled level for every 20 anions, which in oxides usually puts it 0.2 to 0.7 eV under the highest, and with nitrogen can put it further. Its conduction edge passes over up to as many empty levels that are spread over fewer than ten atoms.", "run_times": ["r²SCAN and HSE06 on the channel's crystal in our DFT code (8 atoms): 279 s on 16 vCPUs (AMD EPYC).", "melt, quench and vibrations of the glass with PET-MAD, 6 runs (99 atoms): 2,102 to 2,988 s each on 4 vCPUs (AMD EPYC).", "r²SCAN relaxation of the glass in our DFT code, 6 runs (99 atoms): 211 to 707 s each on 16 vCPUs (AMD EPYC, Intel Xeon).", "levels of the glass in our DFT code, once with HSE06 and twice with dielectric-dependent PBE0, 6 runs (99 atoms): 361 to 695 s each on 16 vCPUs (AMD EPYC, Intel Xeon).", "melt and quench of the insulator on the channel with PET-MAD, 10 runs (232 atoms): 869 to 1,632 s each on 16 vCPUs (AMD EPYC).", "r²SCAN relaxation of the stack in our DFT code, 10 runs (232 atoms): 339 to 952 s each on 16 vCPUs (AMD EPYC, Intel Xeon)."]}